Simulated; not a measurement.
{"formula": "La2CrC2", "space_group": "C2/m", "property": "electric field gradients and quadrupole couplings", "method": {"name": "r²SCAN", "program": "dft", "known_error": "In our tests on 74 crystals, none a known magnet or with a U, 83 quadrupole couplings lay typically 10% from the measured ones, but small ones can be far off, and in four salts with nearly degenerate d orbitals Fe's Mössbauer splittings were mostly 1.6 to 3 times too large."}, "notes": ["The gradients are for atoms at rest. Vzz is the tensor's principal value of largest size. A coupling is the size of eQVzz/h, for the isotope's tabulated quadrupole moment Q (Stone, IAEA, INDC(NDS)-0833, 2021). A site's number counts its element's sites in the structure's order.", "The gradients are those of the magnetic state, whose order, uneven filling of the orbitals or slight distortion can give a site a gradient or an asymmetry that the structure's symmetry forbids. Where it makes a site's atoms differ, the largest is given. An NQR line leaves out the hyperfine field of that order, which would split it.", "The remaining notes are on the crystal's structure and ground state.", "r²SCAN puts the magnetic metals Cr, Fe and Co too low in energy beside many of their compounds, so one that has been made can seem unstable, most of all where that element is among its competing phases.", "r²SCAN can give a metal moments that are too large, or that the real one lacks, and can choose the wrong order."], "caution": "Some of these results are doubtful; see the notes after them.", "values": {"sites": {"La1": {"Vzz_1e21_V_per_m2": -18.0, "asymmetry": 0.5, "Vzz_axis": "along b (towards a neighbouring C)", "isotope": "139La", "quadrupole_coupling_size_MHz": 89.6, "highest_NQR_line_MHz": 18.7}, "La2": {"Vzz_1e21_V_per_m2": 18.9, "asymmetry": 0.39, "Vzz_axis": "at 25° to its shortest bond (to C)", "isotope": "139La", "quadrupole_coupling_size_MHz": 94.0, "highest_NQR_line_MHz": 19.8}, "Cr": {"Vzz_1e21_V_per_m2": 11.6, "asymmetry": 0.95, "isotope": "53Cr", "quadrupole_coupling_size_MHz": 42.2, "highest_NQR_line_MHz": 24.1}, "C1": {"Vzz_1e21_V_per_m2": -2.0, "asymmetry": 0.27}, "C2": {"Vzz_1e21_V_per_m2": 2.47, "asymmetry": 0.19}}}, "structure": {"cell": {"a": 11.504, "b": 5.508, "c": 6.876, "beta": 121.48}, "sites": [["La", "4i", 0.0405, 0, 0.2941], ["La", "4i", 0.3135, 0, 0.8633], ["Cr", "4i", 0.3698, 0, 0.3701], ["C", "4i", 0.1935, 0, 0.129], ["C", "4i", 0.4946, 0, 0.7037]], "relaxed_in": "r²SCAN", "starting_structure": "a calculated one from the Alexandria database"}, "ground_state": {"method": "r²SCAN", "program": "dft", "energy_above_hull_meV_per_atom": 79, "magnetic_order": "antiferromagnetic", "kind_of_order_is_decided_in_this_method": false}, "notes_on_the_results": {"notes": ["At Cr, C1 and C2, a coarser mesh of k-points may change the gradient by up to a quarter, or by 0.04 × 10²¹ V/m² where it is small.", "Where the asymmetry is near 1, Vzz's sign and axis say little.", "The remaining notes are on the crystal's structure and ground state.", "The magnetic order is undecided, since the lowest states are too close to rank with confidence."]}, "run_times": {"this_property": ["r²SCAN single point with electric field gradients, 2 runs (20 atoms, spin-polarised): 3.7 min (240 k-points) and 7.0 min (540 k-points) on 16 vCPUs (Intel Xeon)."]}}